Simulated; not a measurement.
{"material": "amorphous Hf₀.₉Si₀.₁O₂ on InAs", "family": "amorphous insulators on silicon, germanium and other cubic channels", "design": {"channel": "InAs", "host": "Hf", "guest": "Si", "share": 0.1, "nitrogen": 0}, "what": "one periodic stack of amorphous Hf₀.₉Si₀.₁O₂ and InAs(001), with two interfaces", "formula": "Hf45In48As40O112Si5", "method": "A stack is periodic, with two abrupt interfaces on InAs(001), and has no native oxide, interlayer, hydrogen or fixed charge. Both of the channel's faces end in In. The insulator has just enough extra anions to take the electrons of the faces' cut bonds. The insulator was melted and quenched between the faces by the learned potential PET-MAD, with every mass set to 25 u, under restraints that keep the channel whole, its back bonds free of anions, the anions apart and the film unpolarised. Then r²SCAN relaxed it for up to about eight steps at one k-point, with the channel's inner planes held, and lined up the two sides by the potentials at their atoms. The insulator's edges are medians over 6 cells of the glass alone, which PET-MAD quenched and r²SCAN relaxed. They are from PBE0 with 1/ε∞ of exact exchange, in one snapshot of PET-MAD's zero-point and 300 K vibrations. The channel's edges are HSE06's at r²SCAN's lattice, with the valence edge raised as spin–orbit coupling raises r²SCAN's. The code is our DFT code, but for the channel's lattice and spin–orbit shift and the glass's ε∞, which are VASP's.", "check_against_measurements": {"summary": "This method failed its check, against internal photoemission from one group on 12 channels and photoemission from seven groups on silicon. Between channels, a change in the insulator's conduction edge over the channel's valence edge was 0.68 eV off (root mean square), where 0.5 was allowed and predicting no change gives 0.70. A change of insulator was 0.69 eV off for electrons, against 0.64, and 0.87 for holes, against 0.92. Without silica, both were about twice as far off as predicting no change. Against internal photoemission, the conduction edges of insulators other than silica lay 0.5 eV too low on silicon, on average, and 0.5 eV too high on germanium. Barriers for holes were 0.7 eV too high on average, and Al₂O₃'s and HfO₂'s on silicon 0.9 to 2.3 eV too high. Nine of the alloy channels weren't compared, SiGe among them. The channel's gap, which the barrier for electrons subtracts, is unchecked, as are the density, the permittivity and the bonds.", "properties": {}}, "caveats": ["The potential feels no long-range field, and it sets where the ions near the interface end up, and so the interface's dipole. Melting eight pairs again in r²SCAN moved their mean barriers by up to 0.7 eV, and the standard errors leave that out.", "A stack has a gap if r²SCAN gives it over 0.3 eV at its one k-point. The others are averaged in, and the mean is unsound if they are the majority.", "By our own rule, a cell is partly crystallised if its cations' strongest Bragg peak is over half a perfect crystal's. Glassy ones have 0.15 to 0.4 of it, and some lie between.", "The hybrid's gaps of these glasses can miss those of real films by about 2 eV either way. Silica's is 9.9 eV against a measured 8.9 (Afanas'ev and Stesmans, 2000)."], "this_stack": {"electron_barrier_ev": 3.802, "hole_barrier_ev": 2.443, "r2scan_gap_at_one_k_point_ev": 1.205}, "mean_of_all_stacks": {"electron_barrier_ev": 3.641, "hole_barrier_ev": 2.602, "percent_with_a_gap": 100.0}, "partly_crystallised": false, "strongest_bragg_peak_of_the_cations": 0.249, "mean_atom_of_the_channel_faces": {"bonds_to_insulator_anions": 2.312, "bonds_to_insulator_cations": 0.125, "bonds_along_the_face": 0.0, "share_with_under_four_bonds": 0.0}, "largest_force_left_ev_angstrom": 0.093, "quench_ps": 13.8, "structure_from_learned_potential": {"lattice_angstrom": [[12.219, 0.0, 0.0], [0.0, 12.219, 0.0], [0.0, 0.0, 32.193]], "sites_fractional": [["In", 0.9759, 0.9611, 0.4821], ["In", 0.2621, 0.2866, 0.4797], ["In", 0.9799, 0.487, 0.4624], ["In", 0.2886, 0.7485, 0.4859], ["In", 0.4774, 0.9983, 0.4724], ["In", 0.7722, 0.252, 0.4801], ["In", 0.5136, 0.485, 0.4697], ["In", 0.7317, 0.7562, 0.4675], ["As", 0.1276, 0.3742, 0.4246], ["As", 0.3609, 0.1362, 0.4304], ["As", 0.1317, 0.8591, 0.4378], ["As", 0.3781, 0.6173, 0.4296], ["As", 0.6369, 0.3565, 0.4266], ["As", 0.8803, 0.1122, 0.4322], ["As", 0.6126, 0.8879, 0.4236], ["As", 0.8662, 0.6326, 0.4235], ["In", 0.9968, 0.2423, 0.3805], ["In", 0.2439, 0.9952, 0.3828], ["In", 0.0057, 0.7515, 0.3807], ["In", 0.2497, 0.5027, 0.3788], ["In", 0.4977, 0.2451, 0.38], ["In", 0.7518, 0.0044, 0.3795], ["In", 0.4972, 0.7474, 0.3797], ["In", 0.7467, 0.4964, 0.3789], ["As", 0.125, 0.125, 0.3321], ["As", 0.375, 0.375, 0.3321], ["As", 0.125, 0.625, 0.3321], ["As", 0.375, 0.875, 0.3321], ["As", 0.625, 0.125, 0.3321], ["As", 0.875, 0.375, 0.3321], ["As", 0.625, 0.625, 0.3321], ["As", 0.875, 0.875, 0.3321], ["In", 0.0, 0.0, 0.2847], ["In", 0.25, 0.25, 0.2847], ["In", 0.0, 0.5, 0.2847], ["In", 0.25, 0.75, 0.2847], ["In", 0.5, 0.0, 0.2847], ["In", 0.75, 0.25, 0.2847], ["In", 0.5, 0.5, 0.2847], ["In", 0.75, 0.75, 0.2847], ["As", 0.125, 0.375, 0.2372], ["As", 0.375, 0.125, 0.2372], ["As", 0.125, 0.875, 0.2372], ["As", 0.375, 0.625, 0.2372], ["As", 0.625, 0.375, 0.2372], ["As", 0.875, 0.125, 0.2372], ["As", 0.625, 0.875, 0.2372], ["As", 0.875, 0.625, 0.2372], ["In", 0.0, 0.25, 0.1898], ["In", 0.25, 0.0, 0.1898], ["In", 0.0, 0.75, 0.1898], ["In", 0.25, 0.5, 0.1898], ["In", 0.5, 0.25, 0.1898], ["In", 0.75, 0.0, 0.1898], ["In", 0.5, 0.75, 0.1898], ["In", 0.75, 0.5, 0.1898], ["As", 0.125, 0.125, 0.1423], ["As", 0.375, 0.375, 0.1423], ["As", 0.125, 0.625, 0.1423], ["As", 0.375, 0.875, 0.1423], ["As", 0.625, 0.125, 0.1423], ["As", 0.875, 0.375, 0.1423], ["As", 0.625, 0.625, 0.1423], ["As", 0.875, 0.875, 0.1423], ["In", 0.9949, 0.0053, 0.0967], ["In", 0.2457, 0.2543, 0.091], ["In", 0.9935, 0.5057, 0.0931], ["In", 0.2463, 0.7515, 0.0976], ["In", 0.4904, 0.0116, 0.0948], ["In", 0.748, 0.2563, 0.0933], ["In", 0.4993, 0.5021, 0.0952], ["In", 0.7488, 0.7538, 0.0935], ["As", 0.1143, 0.3838, 0.0418], ["As", 0.3659, 0.1228, 0.043], ["As", 0.1248, 0.8817, 0.0531], ["As", 0.3665, 0.625, 0.051], ["As", 0.6277, 0.3894, 0.0435], ["As", 0.8782, 0.1312, 0.0461], ["As", 0.6171, 0.8885, 0.0461], ["As", 0.8896, 0.6485, 0.0448], ["In", 0.0031, 0.2452, 0.9916], ["In", 0.2146, 0.0028, 0.9942], ["In", 0.0446, 0.7647, 0.9915], ["In", 0.2465, 0.512, 0.9958], ["In", 0.4938, 0.2602, 0.0014], ["In", 0.7697, 0.9864, 0.001], ["In", 0.4478, 0.7959, 0.011], ["In", 0.7401, 0.5438, 0.0026], ["O", 0.845, 0.8575, 0.503], ["O", 0.6934, 0.3305, 0.7944], ["O", 0.7962, 0.7232, 0.6167], ["O", 0.5533, 0.2544, 0.8511], ["O", 0.6226, 0.8067, 0.7324], ["O", 0.9617, 0.8876, 0.6567], ["O", 0.5257, 0.6609, 0.6757], ["Hf", 0.8105, 0.831, 0.5654], ["O", 0.5019, 0.9987, 0.8744], ["O", 0.4365, 0.6985, 0.9588], ["O", 0.3845, 0.1446, 0.646], ["Hf", 0.4308, 0.2911, 0.6707], ["O", 0.2307, 0.0777, 0.8612], ["O", 0.43, 0.2167, 0.7282], ["O", 0.8778, 0.4288, 0.6796], ["O", 0.1534, 0.2857, 0.8919], ["O", 0.7928, 0.5231, 0.7566], ["O", 0.4239, 0.7668, 0.7352], ["Hf", 0.3126, 0.1122, 0.7506], ["O", 0.575, 0.4577, 0.5318], ["O", 0.0992, 0.5398, 0.6964], ["Hf", 0.5365, 0.7368, 0.7858], ["O", 0.392, 0.3765, 0.5027], ["O", 0.8947, 0.6396, 0.683], ["O", 0.278, 0.0751, 0.5311], ["O", 0.6817, 0.1263, 0.7852], ["O", 0.1577, 0.1655, 0.9721], ["Hf", 0.1093, 0.4365, 0.8004], ["O", 0.6644, 0.6553, 0.9591], ["O", 0.307, 0.535, 0.7037], ["Hf", 0.0931, 0.1497, 0.8544], ["O", 0.1738, 0.143, 0.5927], ["O", 0.3205, 0.2912, 0.58], ["O", 0.8635, 0.2273, 0.7594], ["O", 0.2588, 0.6595, 0.5465], ["O", 0.9514, 0.5629, 0.6023], ["O", 0.1125, 0.6895, 0.6271], ["O", 0.794, 0.4708, 0.8469], ["O", 0.9986, 0.3332, 0.5821], ["Hf", 0.9439, 0.5211, 0.724], ["Hf", 0.5392, 0.2257, 0.7789], ["Hf", 0.1622, 0.3204, 0.6018], ["Hf", 0.4037, 0.5083, 0.7553], ["O", 0.2444, 0.4331, 0.7659], ["O", 0.7512, 0.973, 0.5827], ["O", 0.8131, 0.8727, 0.8928], ["O", 0.6921, 0.0801, 0.889], ["Hf", 0.2626, 0.2669, 0.943], ["O", 0.7273, 0.197, 0.5374], ["Hf", 0.6467, 0.3923, 0.8558], ["Si", 0.1478, 0.4225, 0.8907], ["Hf", 0.0276, 0.2011, 0.7566], ["O", 0.9352, 0.7459, 0.8143], ["O", 0.4049, 0.8644, 0.5078], ["Hf", 0.528, 0.5224, 0.6474], ["Hf", 0.9567, 0.7402, 0.6353], ["O", 0.6136, 0.6354, 0.4832], ["O", 0.284, 0.346, 0.6595], ["O", 0.7954, 0.9657, 0.8185], ["O", 0.2605, 0.9855, 0.7871], ["O", 0.8465, 0.0623, 0.9497], ["O", 0.6423, 0.5678, 0.607], ["O", 0.9901, 0.5451, 0.7882], ["O", 0.9689, 0.7792, 0.5738], ["O", 0.4443, 0.9773, 0.5974], ["O", 0.9183, 0.2998, 0.9368], ["O", 0.6355, 0.2764, 0.7192], ["Hf", 0.8241, 0.1789, 0.9037], ["O", 0.6048, 0.89, 0.806], ["O", 0.575, 0.5117, 0.8854], ["O", 0.5839, 0.0393, 0.7171], ["O", 0.0133, 0.1047, 0.7089], ["O", 0.0209, 0.8908, 0.8644], ["Hf", 0.9479, 0.9117, 0.8048], ["Hf", 0.1818, 0.395, 0.7058], ["O", 0.1473, 0.2469, 0.5244], ["Hf", 0.5329, 0.1497, 0.8992], ["O", 0.8738, 0.3821, 0.497], ["O", 0.606, 0.11, 0.6381], ["O", 0.7913, 0.0318, 0.7098], ["O", 0.0238, 0.5391, 0.5227], ["O", 0.2077, 0.4389, 0.9353], ["O", 0.0374, 0.3735, 0.7415], ["O", 0.4005, 0.6199, 0.8017], ["O", 0.6814, 0.6798, 0.8122], ["O", 0.8683, 0.6411, 0.8779], ["O", 0.2066, 0.4692, 0.8496], ["O", 0.4985, 0.3862, 0.781], ["Si", 0.1531, 0.1204, 0.5421], ["O", 0.9747, 0.7556, 0.9294], ["Hf", 0.463, 0.3604, 0.5618], ["Hf", 0.0197, 0.7264, 0.8701], ["Hf", 0.7923, 0.5542, 0.638], ["O", 0.2034, 0.7836, 0.699], ["O", 0.8417, 0.8488, 0.9722], ["Hf", 0.7001, 0.9527, 0.7585], ["O", 0.804, 0.4095, 0.6038], ["O", 0.7349, 0.3322, 0.9027], ["O", 0.3793, 0.1864, 0.9174], ["O", 0.4671, 0.7003, 0.5621], ["O", 0.1756, 0.4815, 0.5917], ["O", 0.1872, 0.6718, 0.9709], ["Hf", 0.6482, 0.4462, 0.7382], ["Hf", 0.2168, 0.8523, 0.7531], ["O", 0.821, 0.1959, 0.6486], ["O", 0.8424, 0.5478, 0.9498], ["O", 0.974, 0.097, 0.8923], ["O", 0.4993, 0.1929, 0.5623], ["Hf", 0.9175, 0.3172, 0.6376], ["O", 0.0232, 0.4655, 0.8851], ["Hf", 0.8244, 0.6125, 0.8131], ["O", 0.0544, 0.0426, 0.5289], ["O", 0.1868, 0.7427, 0.795], ["Hf", 0.7959, 0.7315, 0.9278], ["O", 0.2951, 0.8603, 0.8811], ["O", 0.4054, 0.8291, 0.8154], ["Si", 0.5196, 0.7745, 0.7], ["O", 0.0751, 0.2823, 0.8151], ["O", 0.3531, 0.3544, 0.983], ["Hf", 0.475, 0.0152, 0.6703], ["O", 0.6769, 0.4969, 0.6793], ["O", 0.1937, 0.2213, 0.7384], ["Si", 0.7767, 0.2204, 0.7962], ["Hf", 0.9438, 0.962, 0.7084], ["Hf", 0.6475, 0.098, 0.5719], ["O", 0.0221, 0.0771, 0.8026], ["O", 0.1735, 0.6893, 0.8822], ["Hf", 0.8932, 0.4561, 0.5533], ["Hf", 0.357, 0.1234, 0.5836], ["Hf", 0.7021, 0.152, 0.6862], ["O", 0.0797, 0.3202, 0.6576], ["O", 0.3248, 0.8777, 0.9735], ["O", 0.5844, 0.1857, 0.9554], ["O", 0.5726, 0.9987, 0.5279], ["O", 0.6349, 0.7766, 0.8931], ["O", 0.8507, 0.8787, 0.7524], ["Hf", 0.5051, 0.8654, 0.5572], ["O", 0.3892, 0.6633, 0.8885], ["O", 0.5601, 0.5794, 0.7543], ["Hf", 0.2907, 0.7536, 0.931], ["O", 0.0829, 0.9284, 0.9584], ["O", 0.486, 0.4325, 0.7015], ["O", 0.8313, 0.2138, 0.8417], ["Hf", 0.6742, 0.9277, 0.8621], ["O", 0.5101, 0.8617, 0.6628], ["Hf", 0.6345, 0.6099, 0.5453], ["Hf", 0.5426, 0.6532, 0.9133], ["Hf", 0.8693, 0.4471, 0.9048], ["O", 0.3428, 0.9985, 0.709], ["Si", 0.3613, 0.6339, 0.5804], ["Hf", 0.222, 0.6482, 0.6715], ["Hf", 0.9492, 0.9433, 0.9232], ["Hf", 0.3021, 0.7144, 0.8381], ["O", 0.0588, 0.9028, 0.7525], ["O", 0.5201, 0.3566, 0.6246], ["O", 0.6545, 0.7842, 0.5471], ["O", 0.4145, 0.5129, 0.5894], ["O", 0.3303, 0.6756, 0.6259], ["O", 0.4228, 0.1191, 0.7999], ["Hf", 0.3549, 0.979, 0.843], ["O", 0.7907, 0.582, 0.5408], ["Hf", 0.0967, 0.6079, 0.5722]]}, "structure_after_r2scan": {"lattice_angstrom": [[12.219, 0.0, 0.0], [0.0, 12.219, 0.0], [0.0, 0.0, 32.193]], "sites_fractional": [["In", 0.9809, 0.9582, 0.4823], ["In", 0.2677, 0.281, 0.478], ["In", 0.9897, 0.4881, 0.4633], ["In", 0.2912, 0.7477, 0.4865], ["In", 0.4844, 0.9957, 0.4702], ["In", 0.7785, 0.2521, 0.4805], ["In", 0.5156, 0.483, 0.4679], ["In", 0.7345, 0.753, 0.4684], ["As", 0.1329, 0.3737, 0.424], ["As", 0.367, 0.1336, 0.4291], ["As", 0.1361, 0.8583, 0.4372], ["As", 0.3787, 0.6172, 0.4295], ["As", 0.6421, 0.3544, 0.4262], ["As", 0.8852, 0.1113, 0.4325], ["As", 0.6189, 0.884, 0.4226], ["As", 0.871, 0.6303, 0.4244], ["In", 0.9985, 0.244, 0.3811], ["In", 0.2454, 0.9955, 0.3829], ["In", 0.0068, 0.7518, 0.3811], ["In", 0.2509, 0.5043, 0.3787], ["In", 0.5006, 0.2467, 0.3798], ["In", 0.7547, 0.0064, 0.3798], ["In", 0.4974, 0.7471, 0.3799], ["In", 0.7487, 0.4977, 0.3794], ["As", 0.125, 0.125, 0.3321], ["As", 0.375, 0.375, 0.3321], ["As", 0.125, 0.625, 0.3321], ["As", 0.375, 0.875, 0.3321], ["As", 0.625, 0.125, 0.3321], ["As", 0.875, 0.375, 0.3321], ["As", 0.625, 0.625, 0.3321], ["As", 0.875, 0.875, 0.3321], ["In", 0.0, 0.0, 0.2847], ["In", 0.25, 0.25, 0.2847], ["In", 0.0, 0.5, 0.2847], ["In", 0.25, 0.75, 0.2847], ["In", 0.5, 0.0, 0.2847], ["In", 0.75, 0.25, 0.2847], ["In", 0.5, 0.5, 0.2847], ["In", 0.75, 0.75, 0.2847], ["As", 0.125, 0.375, 0.2372], ["As", 0.375, 0.125, 0.2372], ["As", 0.125, 0.875, 0.2372], ["As", 0.375, 0.625, 0.2372], ["As", 0.625, 0.375, 0.2372], ["As", 0.875, 0.125, 0.2372], ["As", 0.625, 0.875, 0.2372], ["As", 0.875, 0.625, 0.2372], ["In", 0.0, 0.25, 0.1898], ["In", 0.25, 0.0, 0.1898], ["In", 0.0, 0.75, 0.1898], ["In", 0.25, 0.5, 0.1898], ["In", 0.5, 0.25, 0.1898], ["In", 0.75, 0.0, 0.1898], ["In", 0.5, 0.75, 0.1898], ["In", 0.75, 0.5, 0.1898], ["As", 0.125, 0.125, 0.1423], ["As", 0.375, 0.375, 0.1423], ["As", 0.125, 0.625, 0.1423], ["As", 0.375, 0.875, 0.1423], ["As", 0.625, 0.125, 0.1423], ["As", 0.875, 0.375, 0.1423], ["As", 0.625, 0.625, 0.1423], ["As", 0.875, 0.875, 0.1423], ["In", 0.9963, 0.0041, 0.0961], ["In", 0.2452, 0.253, 0.0904], ["In", 0.9937, 0.505, 0.0928], ["In", 0.2457, 0.7513, 0.0971], ["In", 0.4918, 0.0099, 0.0942], ["In", 0.7481, 0.2549, 0.0928], ["In", 0.5013, 0.4997, 0.0948], ["In", 0.7495, 0.7522, 0.0933], ["As", 0.1106, 0.3791, 0.0416], ["As", 0.363, 0.1181, 0.0428], ["As", 0.1189, 0.8745, 0.052], ["As", 0.3629, 0.6185, 0.0516], ["As", 0.6273, 0.3862, 0.0422], ["As", 0.8746, 0.1249, 0.0455], ["As", 0.6147, 0.8817, 0.0455], ["As", 0.8904, 0.6478, 0.0444], ["In", 0.9976, 0.2377, 0.9911], ["In", 0.2095, 0.9953, 0.9936], ["In", 0.0385, 0.7602, 0.9882], ["In", 0.2435, 0.5066, 0.9952], ["In", 0.4895, 0.2573, 0.0007], ["In", 0.7688, 0.9756, 0.0004], ["In", 0.4436, 0.7878, 0.0114], ["In", 0.7404, 0.5429, 0.0022], ["O", 0.8526, 0.8525, 0.502], ["O", 0.6806, 0.327, 0.7924], ["O", 0.7988, 0.7186, 0.6144], ["O", 0.5415, 0.2501, 0.85], ["O", 0.5997, 0.8041, 0.7318], ["O", 0.9555, 0.883, 0.6594], ["O", 0.563, 0.6631, 0.6668], ["Hf", 0.8171, 0.8281, 0.5644], ["O", 0.4878, 0.9956, 0.8702], ["O", 0.4334, 0.6877, 0.9596], ["O", 0.3937, 0.1462, 0.6417], ["Hf", 0.4341, 0.2893, 0.6704], ["O", 0.2179, 0.0652, 0.8599], ["O", 0.4154, 0.2216, 0.7278], ["O", 0.8834, 0.4266, 0.6778], ["O", 0.1472, 0.2769, 0.8922], ["O", 0.7923, 0.5145, 0.7556], ["O", 0.4246, 0.6952, 0.728], ["Hf", 0.2984, 0.1099, 0.7455], ["O", 0.579, 0.4537, 0.5295], ["O", 0.0978, 0.5392, 0.6973], ["Hf", 0.5404, 0.7171, 0.784], ["O", 0.395, 0.3754, 0.5004], ["O", 0.893, 0.6376, 0.6825], ["O", 0.2809, 0.0641, 0.5302], ["O", 0.6651, 0.1247, 0.7822], ["O", 0.1532, 0.16, 0.9739], ["Hf", 0.1065, 0.4323, 0.7997], ["O", 0.6654, 0.6513, 0.9581], ["O", 0.3006, 0.5187, 0.6995], ["Hf", 0.0826, 0.1431, 0.8532], ["O", 0.1774, 0.1456, 0.5896], ["O", 0.3211, 0.2905, 0.5756], ["O", 0.8523, 0.226, 0.759], ["O", 0.2643, 0.662, 0.5487], ["O", 0.9563, 0.5621, 0.6021], ["O", 0.1165, 0.6903, 0.6305], ["O", 0.7886, 0.4617, 0.8471], ["O", 0.008, 0.33, 0.5819], ["Hf", 0.9431, 0.5186, 0.7233], ["Hf", 0.5216, 0.227, 0.7781], ["Hf", 0.1691, 0.3181, 0.6044], ["Hf", 0.4014, 0.5166, 0.7511], ["O", 0.2403, 0.4408, 0.7657], ["O", 0.7526, 0.968, 0.5809], ["O", 0.804, 0.8682, 0.8912], ["O", 0.6777, 0.071, 0.8908], ["Hf", 0.2551, 0.261, 0.9435], ["O", 0.7362, 0.1963, 0.5379], ["Hf", 0.642, 0.3842, 0.8559], ["Si", 0.1415, 0.4138, 0.8908], ["Hf", 0.0166, 0.1983, 0.757], ["O", 0.9166, 0.7437, 0.8137], ["O", 0.4135, 0.8597, 0.5051], ["Hf", 0.5345, 0.5184, 0.6439], ["Hf", 0.9579, 0.7384, 0.6356], ["O", 0.6148, 0.631, 0.4813], ["O", 0.2829, 0.334, 0.6587], ["O", 0.7683, 0.9654, 0.8183], ["O", 0.2276, 0.9967, 0.7823], ["O", 0.839, 0.0537, 0.9491], ["O", 0.6511, 0.5548, 0.6032], ["O", 0.9874, 0.5436, 0.7896], ["O", 0.9751, 0.7799, 0.5747], ["O", 0.4525, 0.9739, 0.5942], ["O", 0.9101, 0.29, 0.937], ["O", 0.62, 0.2702, 0.7151], ["Hf", 0.8111, 0.1703, 0.9035], ["O", 0.5819, 0.8757, 0.8064], ["O", 0.5722, 0.503, 0.8862], ["O", 0.5749, 0.0328, 0.7131], ["O", 0.0082, 0.0925, 0.7122], ["O", 0.0128, 0.8853, 0.8624], ["Hf", 0.9208, 0.908, 0.807], ["Hf", 0.1794, 0.3887, 0.7056], ["O", 0.1435, 0.2268, 0.5147], ["Hf", 0.5198, 0.144, 0.8975], ["O", 0.8847, 0.3791, 0.4964], ["O", 0.6111, 0.1017, 0.6347], ["O", 0.7809, 0.0296, 0.7116], ["O", 0.0358, 0.538, 0.5238], ["O", 0.2013, 0.4321, 0.9353], ["O", 0.0316, 0.3724, 0.7421], ["O", 0.4015, 0.6212, 0.8028], ["O", 0.6789, 0.6704, 0.8121], ["O", 0.8697, 0.6326, 0.8764], ["O", 0.2005, 0.4633, 0.8502], ["O", 0.4841, 0.3857, 0.7779], ["Si", 0.1556, 0.1117, 0.5398], ["O", 0.9731, 0.7513, 0.9253], ["Hf", 0.4661, 0.359, 0.5598], ["Hf", 0.0234, 0.7206, 0.8648], ["Hf", 0.7964, 0.5493, 0.637], ["O", 0.2045, 0.77, 0.7126], ["O", 0.8438, 0.8399, 0.9709], ["Hf", 0.679, 0.9508, 0.7581], ["O", 0.8124, 0.4059, 0.6019], ["O", 0.7269, 0.3249, 0.9035], ["O", 0.367, 0.1778, 0.9168], ["O", 0.4726, 0.7023, 0.5644], ["O", 0.1799, 0.4802, 0.5945], ["O", 0.1874, 0.6692, 0.973], ["Hf", 0.6483, 0.4371, 0.7354], ["Hf", 0.187, 0.8426, 0.7653], ["O", 0.8227, 0.1933, 0.6505], ["O", 0.8418, 0.5409, 0.9495], ["O", 0.9616, 0.0912, 0.8905], ["O", 0.503, 0.1914, 0.5587], ["Hf", 0.9197, 0.3123, 0.6365], ["O", 0.0164, 0.4534, 0.8853], ["Hf", 0.823, 0.601, 0.8125], ["O", 0.0571, 0.0279, 0.5318], ["O", 0.1465, 0.7333, 0.8097], ["Hf", 0.7964, 0.7249, 0.9247], ["O", 0.3027, 0.8513, 0.8784], ["O", 0.3445, 0.8322, 0.8005], ["Si", 0.5123, 0.7536, 0.6964], ["O", 0.0733, 0.2758, 0.8143], ["O", 0.3491, 0.3503, 0.9822], ["Hf", 0.4701, 0.0065, 0.6659], ["O", 0.6812, 0.4844, 0.6766], ["O", 0.1823, 0.2249, 0.7362], ["Si", 0.7618, 0.2155, 0.7946], ["Hf", 0.929, 0.955, 0.711], ["Hf", 0.6512, 0.0953, 0.57], ["O", 0.0022, 0.0753, 0.8033], ["O", 0.1736, 0.6855, 0.8874], ["Hf", 0.9048, 0.4528, 0.5527], ["Hf", 0.362, 0.123, 0.5803], ["Hf", 0.6972, 0.1472, 0.6843], ["O", 0.0784, 0.3169, 0.6585], ["O", 0.3245, 0.8735, 0.9732], ["O", 0.5737, 0.1848, 0.953], ["O", 0.581, 0.9969, 0.5246], ["O", 0.6249, 0.7703, 0.8924], ["O", 0.8256, 0.8739, 0.7536], ["Hf", 0.5142, 0.8623, 0.554], ["O", 0.3892, 0.6596, 0.8878], ["O", 0.5698, 0.5675, 0.7556], ["Hf", 0.2902, 0.7478, 0.9314], ["O", 0.0778, 0.9243, 0.957], ["O", 0.486, 0.4385, 0.6987], ["O", 0.8098, 0.2071, 0.8411], ["Hf", 0.6555, 0.9207, 0.8621], ["O", 0.472, 0.8478, 0.6658], ["Hf", 0.6442, 0.6033, 0.5432], ["Hf", 0.5398, 0.6446, 0.9138], ["Hf", 0.8636, 0.4378, 0.9051], ["O", 0.3381, 0.0086, 0.7024], ["Si", 0.3667, 0.6348, 0.5823], ["Hf", 0.2231, 0.6475, 0.6755], ["Hf", 0.9439, 0.9364, 0.9214], ["Hf", 0.2939, 0.709, 0.8397], ["O", 0.0309, 0.8907, 0.7574], ["O", 0.5209, 0.353, 0.6227], ["O", 0.6634, 0.7783, 0.5427], ["O", 0.419, 0.5121, 0.5876], ["O", 0.3354, 0.6672, 0.6291], ["O", 0.4077, 0.1105, 0.7964], ["Hf", 0.3403, 0.9766, 0.8372], ["O", 0.7991, 0.576, 0.5372], ["Hf", 0.1042, 0.6075, 0.5747]]}, "definitions": "The barrier for holes is the channel's valence edge less the insulator's, and that for electrons is the insulator's conduction edge less the channel's. By our own rule, the glass's valence edge passes over one filled level for every 20 anions, which in oxides usually puts it 0.2 to 0.7 eV under the highest, and with nitrogen can put it further. Its conduction edge passes over up to as many empty levels that are spread over fewer than ten atoms.", "run_times": ["r²SCAN and HSE06 on the channel's crystal in our DFT code (8 atoms): 52 s on 16 vCPUs (AMD EPYC).", "melt, quench and vibrations of the glass with PET-MAD, 6 runs (99 atoms): 1,576 to 2,757 s each on 4 vCPUs (AMD EPYC).", "r²SCAN relaxation of the glass in our DFT code, 6 runs (99 atoms): 158 to 299 s each on 16 vCPUs (AMD EPYC, Intel Xeon).", "levels of the glass in our DFT code, once with HSE06 and twice with dielectric-dependent PBE0, 6 runs (99 atoms): 419 to 753 s each on 16 vCPUs (AMD EPYC, Intel Xeon).", "melt and quench of the insulator on the channel with PET-MAD, 10 runs (250 atoms): 681 to 1,716 s each on 16 vCPUs (AMD EPYC, Intel Xeon).", "r²SCAN relaxation of the stack in our DFT code, 10 runs (250 atoms): 409 to 1,880 s each on 16 vCPUs (AMD EPYC, Intel Xeon)."]}